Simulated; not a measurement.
{"formula": "Co3Rh2", "space_group": "C2/m", "property": "magnetic ground state among collinear orders", "method": {"name": "r²SCAN", "program": "dft", "known_error": "On metals of V to Ni other than oxides and halides in our tests, it told rightly whether a magnet has a net moment or is an antiferromagnet in 82 of 96, made strong magnets' net moments 14% too large on average, and gave moments to 13 of 22 that have no magnetic order. Its competing phases and elements may have used any of our builds. Put on one zero, their energies agreed within 0.13 meV per atom in nine of ten, but about one magnetic run in fifty ended in another state."}, "notes": ["The moments are spins alone, and a site's is that within a sphere whose radius is about 0.4 of its atom's shortest bond.", "A label such as Co1 counts that element's sites, in the structure's order.", "Moments that are too large can reverse the polarisation's sign, as they do in iron.", "r²SCAN puts the magnetic metals Cr, Fe and Co too low in energy beside many of their compounds, so one that has been made can seem unstable, most of all where that element is among its competing phases.", "In our tests r²SCAN made most magnetic metals' net moments too large, a few by over half. A weak moment can be several times too large, and even a large one may not be real."], "caution": "Some of these results are doubtful; see the notes after them.", "values": {"magnetic_order": "ferromagnetic", "kind_of_order_is_decided_in_this_method": true, "net_moment_μB_per_formula_unit": 7.86, "magnetisation_T": 1.48, "site_moments_μB": {"Co1": 2.15, "Co2": 2.14, "Rh": 0.91}, "spin_polarisation_at_fermi_level_percent": -67, "list_of_orders": [{"order": "parallel spins", "energy_meV_per_magnetic_atom": 0}, {"order": "spins opposed in none of the Co2–Rh pairs at 2.54 Å, none of the Co1–Rh pairs at 2.56 Å, none of the Co2–Co2 pairs at 2.56 Å, none of the Co1–Co2 pairs at 2.60 Å and all of the Rh–Rh pairs at 2.62 Å (0.4 μB on Rh)", "energy_meV_per_magnetic_atom": 126}, {"order": "spins opposed in half of the Co2–Co2 pairs at 2.56 Å and 1/3 of the Co1–Co2 pairs at 2.60 Å (no moment on Rh)", "energy_meV_per_magnetic_atom": 198}, {"order": "spins opposed in all of the Co2–Rh pairs at 2.54 Å, none of the Co1–Rh pairs at 2.56 Å, all of the Co2–Co2 pairs at 2.56 Å, 2/3 of the Co1–Co2 pairs at 2.60 Å and all of the Rh–Rh pairs at 2.62 Å (0.2 μB on Rh)", "energy_meV_per_magnetic_atom": 238}]}, "structure": {"cell": {"a": 8.178, "b": 3.65, "c": 5.785, "beta": 134.14}, "sites": [["Co", "2a", 0, 0, 0], ["Co", "4i", 0.2015, 0, 0.5988], ["Rh", "4i", 0.4071, 0, 0.203]], "relaxed_in": "r²SCAN", "starting_structure": "a calculated one from the Alexandria database"}, "ground_state": {"method": "r²SCAN", "program": "dft", "energy_above_hull_meV_per_atom": 49}, "notes_on_the_results": {"notes": ["By their coarse meshes of k-points, the list's energies can be several meV off.", "The polarisation is averaged over about 0.1 eV, and is negative since it favours the minority spin.", "This is the lowest state found from 26 collinear starts. The list's distances and energies, per Co, are from rougher runs with fewer k-points, on the structure relaxed from parallel spins. With the two compared states relaxed and with the full k-points, the best other state lies 111 meV per Co higher. The list leaves out further states, from +204 up.", "The ground state leaves out spin–orbit coupling, which is strong on Rh, and can change or remove the moments, and with them the order and any gap."]}}